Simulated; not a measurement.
{"formula": "BiB3O6", "space_group": "C2", "property": "the volume at which its energy is least, and the bulk modulus", "method": {"name": "AFQMC on the volume, starting from the crystal as relaxed in r²SCAN", "program": "Our DFT code; VASP 6.6.1", "by_quantity": ["volume: AFQMC; in a supercell of 10 atoms, carried to the infinite crystal by the RPA"], "in_general": "Auxiliary-field quantum Monte Carlo (AFQMC), without a constraint, in a supercell of up to 168 electrons, carried to the infinite crystal by Hartree–Fock and the random-phase approximation (RPA). It takes three volumes, without vibrations. For twelve simple crystals its volumes lay 0.9% above the measurements in Goldzak et al. (2022) on average, and r²SCAN's 1.2%. Its bulk moduli missed by 2% (at most 8%), and r²SCAN's by 3%. Our DFT code does the random walk, with harder atomic datasets than a ground state's, at their own cutoff. VASP gives Hartree–Fock and the RPA. Our own scripts choose the supercells, extrapolate in the basis and the k-mesh, and add the parts.", "caveats": ["Our DFT code calculated the energy by auxiliary-field quantum Monte Carlo (AFQMC) at 10.28, 11.37 and 12.56 Å³ per atom, in a supercell of 10 atoms at one k-point, with a basis made from PBEsol's orbitals. VASP carried it to the infinite crystal by the random-phase approximation (RPA) on Hartree–Fock orbitals. The cell's shape changes as it does under a slight pressure in r²SCAN. At each volume, r²SCAN relaxed the atoms.", "The errors are judged from the walk's noise, and from our tests on other crystals against measurements and in larger supercells."]}, "notes": ["Our DFT code calculated the energy by auxiliary-field quantum Monte Carlo (AFQMC) at 10.28, 11.37 and 12.56 Å³ per atom, in a supercell of 10 atoms at one k-point, with a basis made from PBEsol's orbitals. VASP carried it to the infinite crystal by the random-phase approximation (RPA) on Hartree–Fock orbitals. The cell's shape changes as it does under a slight pressure in r²SCAN. At each volume, r²SCAN relaxed the atoms.", "The errors are judged from the walk's noise, and from our tests on other crystals against measurements and in larger supercells. The curve's shape is r²SCAN's: the volume takes only its slope from AFQMC, and the bulk modulus its curvature too."], "values": {"volume_by_AFQMC_in_Å³_per_atom": 11.17, "correction_by_AFQMC_to_the_volume_in_%": -1.8, "bulk_modulus_by_AFQMC_in_GPa": null}, "structure": {"cell": {"a": 7.09, "b": 5.077, "c": 6.545, "beta": 105.25}, "sites": [["Bi", "2a", 0, 0, 0], ["B", "2b", 0, 0.7144, 0.5], ["B", "4c", 0.2485, 0.5585, 0.3052], ["O", "4c", 0.0927, 0.8894, 0.6829], ["O", "4c", 0.1477, 0.5486, 0.4519], ["O", "4c", 0.2084, 0.7034, 0.1227]], "relaxed_in": "r²SCAN", "starting_structure": "a measured one from the Crystallography Open Database"}, "notes_on_the_results": {"notes": ["Volume by AFQMC: 11.17 ± 0.20 Å³ per atom, with the atoms at rest, which is 1.8% smaller than r²SCAN's 11.37. The difference is no more than the error, so it doesn't settle which volume is the larger.", "Bulk modulus by AFQMC: no value, since its error is over 15%. The three energies give 30 ± 5 GPa, which is too unsure to count as a value.", "From the smallest volume to the largest, AFQMC's energy changes by 9 meV per atom, and r²SCAN's by 1. Of AFQMC's, Hartree–Fock gives −33, the RPA's correlation 36 and the walk 6.", "Found in the same way, and set against r²SCAN's, the volume with Hartree–Fock alone is over 5% larger, and with the RPA on Hartree–Fock orbitals it is about 1% smaller."], "on_the_method": {"uncertainty_of_the_calculation": {"volume": "0.2 Å³ per atom"}}}, "run_times": {"this_calculation": ["Our DFT code, PBEsol ground state (10 atoms, 18 k-points): 2 s on 4 vCPUs (AMD EPYC).", "Our DFT code, r²SCAN relaxation in a fixed cell, 7 runs (10 atoms, 384 k-points): from 19 s (3 steps) to 84 s (8 steps) on 16 vCPUs, summing to 5.1 min.", "Our DFT code, free-projection AFQMC energy with its PBEsol orbitals, 3 runs (10 atoms, 1 k-point, 60 correlated electrons, 195 orbitals): from 3.4 min (statistical error of 0.8 meV per atom) to 4.6 min (statistical error of 0.7 meV per atom) on 32 vCPUs (AMD EPYC), summing to 12 min."]}}